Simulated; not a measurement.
{"formula": "EuCl2", "space_group": "Pnma", "property": "lattice thermal conductivity", "of": {"temperature_K": 600}, "method": {"name": "the phonons' Boltzmann equation with three-phonon, four-phonon and isotope scattering but none by spins, and wave-like tunnelling between branches, on forces from r²SCAN+rVV10", "program": "The DFT code, phono3py 4.13 and FourPhonon 1.3, with our own scripts for the force constants", "known_error": "In our tests near 300 K, some in PBEsol, crystals that were too anharmonic for this method or had imaginary modes came out at 0.3 to 4 times the measured value."}, "notes": ["The forces are those of the ferromagnetic state that was calculated, at 0 K. Heat that the spins carry is left out, and so is their scattering of phonons. That scattering would lower the lattice's part, above all where the spins are disordered. In our test at 300 K, MnF₂, MnO and MnTe, and NiO and Fe₂O₃ with a U, came out at 0.7 to 1.4 times their measured conductivities, but Cr₂O₃ at 3.4 times.", "An element's sites are numbered in the order in which the structure lists them.", "Wavevectors q are in the reciprocal axes of the conventional cell.", "The remaining notes are on the crystal's structure and ground state.", "r²SCAN can make the volume of a compound of divalent Eu 5% too small.", "Going by its formulas, the lowest mixture of competing phases holds more trivalent Eu than the crystal does. r²SCAN binds that ion too weakly, and so puts the crystal too low against that mixture, by up to about 30 meV per atom.", "r²SCAN puts europium's filled 4f states too high, so the real gap may be much wider than r²SCAN's.", "r²SCAN+rVV10 can choose the wrong magnetic order, or give one to a crystal that really has none."], "caution": "Some of these results are doubtful; see the notes after them.", "structure": {"cell": {"a": 7.447, "b": 4.435, "c": 8.902}, "sites": [["Eu", "4c", 0.2496, 0.25, 0.118], ["Cl", "4c", 0.0248, 0.25, 0.8334], ["Cl", "4c", 0.1435, 0.25, 0.4291]], "relaxed_in": "r²SCAN+rVV10", "starting_structure": "a calculated one from the Materials Project"}, "values": {"conductivity_W_per_m_K": null}, "ground_state": {"method": "r²SCAN+rVV10", "program": "dft", "energy_above_hull_meV_per_atom": 0, "magnetic_order": "ferromagnetic"}, "notes_on_the_results": {"notes": ["The conductivity isn't settled, since at 600 K the calculated widths of its phonons are on average 12.7% of their frequencies, and we trust this perturbation theory only up to 8%. The fitted force constants give no imaginary phonon.", "The solution itself came to 0.51 W/(m K), as a mean over directions. That and the figures below may be far off, and count as no values. In our tests, crystals that were too anharmonic mostly came out at 0.4 to 0.9 times their measured conductivities, but CuI at 4 times. The force constants were fitted to the forces in 118 randomly displaced supercells, with Born charges found by perturbation theory with PBEsol+U, on the crystal as relaxed in that, with a U of 8.8 eV on Eu.", "By direction, the solution came to 0.53 W/(m K) along a, 0.51 along b and 0.48 along c.", "The heat capacity is 1.67 MJ/(m³ K). In displacements as large as classical thermal motion's, the cubic forces are 29% of the harmonic ones. The strongest bonds set that figure, which says little of a loosely held atom. Over all the modes, most of which carry little heat, the phonons' widths are on average 12.7% of their frequencies. Four-phonon collisions make 28% of the scattering of those that carry the heat.", "Half of the heat is carried by phonons below 32 cm⁻¹, and nine tenths below 129, in a spectrum that reaches 244. Half is carried by free paths of over 3.4 nm, in modes that hold 0.98% of the heat capacity. Half is carried by phonons that are faster than 1.7 km/s, and half by those that live longer than 1.9 ps. These medians follow whichever modes still carry the heat, so more scattering can raise them.", "By frequency, in steps of 20 cm⁻¹ from zero, the shares of the heat are 21, 39, 14, 9, 4, 2, 3, 3 and 1%, with 5% above 180. By branch, counted from the lowest at each wavevector, the first 6 carry 21, 23, 21, 4, 3 and 2%, and the other 30 together 26%.", "These are the 8 modes with the largest shares of the heat on this mesh of 637 wavevectors, each with its number of equivalent wavevectors, its frequency, speed and lifetime, and their joint share: branch 3 at q = (1/7, 0, 0), ×2, 23 cm⁻¹, 3.6 km/s, 9.8 ps, 4.1%; branch 3 at q = (0, 0, 1/7), ×2, 21 cm⁻¹, 3.8 km/s, 9.9 ps, 3.7%; branch 3 at q = (0, 1/13, 0), ×2, 19 cm⁻¹, 3.1 km/s, 9.7 ps, 2.7%; branch 3 at q = (1/7, 0, 1/7), ×4, 30 cm⁻¹, 3.4 km/s, 4.0 ps, 2.4%; branch 1 at q = (1/7, 1/13, 1/7), ×8, 17 cm⁻¹, 1.7 km/s, 8.4 ps, 2.2%; branch 2 at q = (1/7, 0, 1/7), ×4, 17 cm⁻¹, 2.0 km/s, 10.0 ps, 2.1%; branch 2 at q = (1/7, 1/13, 0), ×4, 15 cm⁻¹, 1.7 km/s, 13 ps, 1.9%; branch 2 at q = (1/7, 1/13, 1/7), ×8, 21 cm⁻¹, 2.0 km/s, 5.0 ps, 1.9%. The modes nearest Γ also stand for the longer waves that the mesh misses, so their shares, and those of the lowest frequencies, depend on the mesh. The four-phonon rates are sampled at random, so the lifetime and share of a mode that is scattered mostly that way can be far off.", "It would be 24% higher without four-phonon scattering, the same with one isotope of each element, and the same by relaxation times, which treat every collision as resisting the flow. Tunnelling between modes gives 45% of it, or 0.23 W/(m K), which is left out of the shares of the heat above. Our own correction for the longest sound waves, which phono3py's mesh samples poorly, gives 8% of the conductivity. In grains of 100 nm, whose walls scatter every phonon, it is 0.48 W/(m K), or 94% as much. That includes 0.23 W/(m K) of tunnelling, which was calculated again with the walls' scattering added to the modes' widths. Of the heat in those grains, tunnelling aside, half is carried below 36 cm⁻¹ and nine tenths below 136, and the lowest three branches carry 62%. With tunnelling, the conductivity within such a grain is 0.50 W/(m K) along a, 0.49 along b and 0.46 along c. Tunnelling isn't calculated again for the mean values without four-phonon scattering and with one isotope of each element, but is held at 0.23 W/(m K).", "By the fitted force constants, the lowest optical mode at Γ is 40 cm⁻¹, moving the atoms mostly along b, with 83% of its kinetic energy on Eu and 17% on Cl; and the lowest mode of the waves that double the cell, at q = (0, 0, 1/2), is 27 cm⁻¹, moving the atoms mostly along b, with 75% of its kinetic energy on Eu and 25% on Cl (13% on Cl2 and 12% on Cl1). Under 40 cm⁻¹ the fit can be off by tens of cm⁻¹, and can hide a weak instability. A mode can be low because its atoms are heavy, so these shares needn't show which atom is held most loosely.", "At 600 K its phonons are strongly damped. Heat then also shifts their frequencies, which is left out, and can change the value by a third or more.", "A separate calculation of its harmonic spectrum, by frozen waves, found no imaginary mode at its own wavevectors."]}, "run_times": {"this_property": ["Drawing of randomly displaced supercells: 1 s on 4 vCPUs (AMD EPYC).", "r²SCAN+rVV10 single point, 122 runs (spin-polarised): from 15 s (36 atoms, 2×2×2 k-mesh) to 80 s (60 atoms, 9 k-points) on 16 vCPUs, summing to 73 min.", "PBEsol+U single point, 2 runs (12 atoms, spin-polarised): 14 s (45 k-points) and 29 s (144 k-points) on 4 vCPUs (AMD EPYC).", "PBEsol+U relaxation (12 atoms, 45 k-points, spin-polarised, 4 steps): 23 s on 4 vCPUs (AMD EPYC).", "PBEsol+U single point with band energies (12 atoms, 144 k-points, bands at 70 k-points, spin-polarised): 20 s on 16 vCPUs (AMD EPYC).", "PBEsol+U single point with band energies (12 atoms, 144 k-points, bands at 16 k-points, spin-polarised): 33 s on 4 vCPUs (AMD EPYC).", "PBEsol+U DFPT permittivity and Born charges with their ground state (12 atoms, 45 k-points, further k-points of its own for the field's response, spin-polarised): 46 s on 16 vCPUs (AMD EPYC).", "phono3py and FourPhonon, phonon Boltzmann transport with three-phonon scattering and randomly sampled four-phonon processes, after a fit of force constants to given forces (12 atoms, 637 three-phonon q-points): 2.3 min on 16 vCPUs (Intel Xeon).", "Together these used 20 vCPU-hours."]}}